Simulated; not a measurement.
{"title": "On amorphous Al₂O₃ with 7.2 F per nm², Zn(C₂H₅)₂ hands one C₂H₅ to one Al atom, and leaves with one of the surface's halogen atoms", "sort": "barrier of a ligand exchange", "process": "A model of a step in thermal atomic layer etching. Materials and reagents are varied systematically, so this pair needn't be a known or workable etch.", "equation": "F* + Zn(C₂H₅)₂ → C₂H₅* + ZnF(C₂H₅)", "notation": "A star marks what is bound to the surface. Each gas is the one written molecule, though some would condense or form dimers, as those of Al and Ga do strongly.", "surface": "amorphous Al₂O₃ with 7.2 F per nm². The reacting atom is one of the top Al atoms, chosen for its bonds to F. It starts with 2 O and 2 F as neighbours, of which 1 F is terminal. Only paths that hand the ligand to that atom were searched.", "series": [{"series": "On fluorides and fluorinated surfaces, Zn(C₂H₅)₂ hands one C₂H₅ to a metal atom, and leaves with one of the surface's halogen atoms", "what_changes": "the surface", "here": "amorphous Al₂O₃ with 7.2 F per nm²"}, {"series": "On surfaces of Al₂O₃ that end in a halide, Zn(C₂H₅)₂ hands one C₂H₅ to a metal atom, and leaves with one of the surface's halogen atoms", "what_changes": "the face or the site", "here": "amorphous Al₂O₃ with 7.2 F per nm²"}], "method": {"slab": "The slab was cut from a glass that the learned potential PET-MAD-S 1.6 quenched from the melt, and that r²SCAN+rVV10 relaxed to zero stress. Its lower part is held, and carries three split water molecules. That potential placed the water, and annealed the slab, and r²SCAN+rVV10 then chose among several forms. The top's F atoms took the places of the hydroxyls from four split water molecules. A search with that potential then led to a lower form of its top, which DFT confirmed and relaxed. For this record DFT relaxed all but the 52 held atoms of the slab's 103 (Al₃₆H₆O₅₃F₈), in a periodic cell of 10.36 by 10.70 Å at 90° (1.11 nm²) that is 30 Å high.", "dft": "Plane-wave PAW DFT, with a cutoff of 570 eV (around which the plane waves fade out), the Γ point alone, Gaussian smearing of 0.02 eV and a dipole correction. Each gas is one molecule in a box, at the same cutoff. Structures were converged on r²SCAN+rVV10's own forces, to 0.03 eV/Å unless a doubt says otherwise, by our optimiser, in which a learned potential only chooses the next point. Each energy is then a single point with a search for lower electronic states, magnetic ones included. The values in HSE06-D3(BJ), rev-vdW-DF2, RPBE and ωB97M-V are such single points on r²SCAN+rVV10's structures, and not those methods' own minima or saddles. RPBE has no dispersion term, so can put a state that dispersion binds, as it does a large adsorbed molecule, far too high.", "search": "Paths were searched with the potential PET-MAD (PET-MAD-S 1.6, learned from r²SCAN without spin), with D3(BJ) added. From 26 choices of reacting atoms it relaxed 280 poses with the bonds half made, tried to climb from 56 of them to saddles, and drove the bonds from 20 other starts, and found 45 paths, repeats included. The choices were of these sorts: Zn goes to a terminal F of the same Al atom; Zn goes to a terminal F that isn't bonded to that Al atom; Zn goes to a bridging F of the same Al atom; Zn goes to a bridging F that isn't bonded to that Al atom. 6 of the lowest paths were then tried in DFT. The record gives one that runs downhill from the gas if there is one, and otherwise the lowest, preferring those without side reactions. Each saddle has a negative curvature in DFT, and was followed down on both sides. A lower path, or another reaction altogether, may exist. Any barrier between the gas and the path's start wasn't searched for in DFT. Where a path's products lie above its saddle, it was ranked mostly by their energy in the potential. The potential also searched for deeper bound states, from about 30 starts in which the ligand had already passed.", "zero_point_terms": "They are harmonic, from the vibrations of 20 atoms at and around the reacting bonds, with all the others held.", "warnings": "The optimiser's points go through the program's interface for dynamics, which can warn of a trajectory's energy whenever the search jumps to an unrelated structure. A real change of electronic state at a given structure shows against its single point, and is then listed as a doubt."}, "known_errors": ["This sort missed our check against the temperatures at which chlorosilanes begin to exchange Cl for F on fluoride powders, which tests only an order. Over 14 cases, the path's highest point over the free reagent in r²SCAN+rVV10 put 16 of 22 like pairs (73%) in the measured order, where the mark was 75% and chance gives 50%. No other reagent or sort of surface was tested. Si(CH₃)₄, which doesn't react, lay above SiCl₄ on 5 of the 5 fluorides that have both values, where the mark was 5 of 6. No single step's measured barrier was found.", "A search with twice the effort and another seed led DFT to a highest saddle or a product over 0.1 eV lower in 8 of 28 repeated cases (by up to 1.19 eV), and to another sort of outcome in 3. On bare oxides alone, it found a lower one in 4 of 7. A finer k-mesh changed 14 cases' energies by 0.003 eV on average (0.4% of their mean size), and by at most 0.01.", "Molecules and crystals passed our check of the changes between like cases, against measured or tabulated enthalpies, which include the vibrations that these energies lack. r²SCAN+rVV10's mean errors, with their shares of the enthalpies' mean size, were 0.17 eV (5%) for 19 sublimations of halides, 0.10 eV (9%) for 13 gaseous dimers and adducts, 0.31 eV (33%) for 9 gas reactions that each exchange two to four F for Cl (half of it from InF₃ alone) and 0.33 eV (35%) for 4 reactions that form gaseous acetylacetonates. In the first two groups its values mostly lie above the enthalpies. On r²SCAN+rVV10's structures the four shares were 4, 8, 50 and 52% in HSE06-D3(BJ); 11, 10, 39 and 46% in rev-vdW-DF2; 43, 42, 41 and 53% in RPBE; 4, 5, 35 and 24% in ωB97M-V.", "Energies are electronic ones, extrapolated to no smearing, with no zero-point, thermal or entropy terms and no spin–orbit coupling. They hold for this slab and coverage, and the slab's size wasn't varied for this case."], "doubts": ["This is one patch of 1.1 nm² of one glass, whose sites differ from each other and from other patches'."], "reacting_bonds": {"site_and_mechanism": "Zn goes to a terminal F of the same Al atom", "bonds_to_form": ["C105–Al84", "Zn104–F101"], "bonds_to_break": ["Zn104–C105"], "bonds_free_to_break_or_stay": ["F101–Al84"]}, "outcome": "Two saddles were found on the path. This path's largest rise is from the adsorbed complex to the products apart. Off this path, a larger rise is the leaving molecule's desorption (with any later settling of the surface), after the exchange, from the most strongly bound state that a separate search found.", "values": [{"quantity": "barrier", "definition": "The energy of saddle 2 less that of the adsorbed complex. It's the path's largest rise from a minimum to a later saddle. The path itself starts 0.33 eV above the latter, and no barrier between those two was calculated. Each method takes its own largest such value, among the sound states that it calculated, so in HSE06-D3(BJ), rev-vdW-DF2 and RPBE it's from the adsorbed complex to saddle 1.", "eV": {"r²SCAN+rVV10": 0.49, "HSE06-D3(BJ)": 0.54, "rev-vdW-DF2": 0.5, "RPBE": 0.25, "ωB97M-V": 0.56}, "agreement": "The slab's 4 methods with dispersion span 0.07 eV, or 14% of r²SCAN+rVV10's value.", "zero_point_term_to_add_eV": {"r²SCAN+rVV10": 0.0}}, {"quantity": "saddle's energy from the gas", "definition": "The energy of saddle 2 less that of the reactants apart. It's negative where the saddle lies below the gas's level. Each method takes its own largest such value, among the sound states that it calculated, so in HSE06-D3(BJ), rev-vdW-DF2 and RPBE it's from the reactants apart to saddle 1.", "eV": {"r²SCAN+rVV10": -0.34, "HSE06-D3(BJ)": -0.3, "rev-vdW-DF2": -0.11, "RPBE": 0.64, "ωB97M-V": -0.29}, "agreement": "The slab's 4 methods with dispersion agree on the sign, and span 0.23 eV, or 68% of r²SCAN+rVV10's value. RPBE, without dispersion, has the opposite sign to r²SCAN+rVV10.", "zero_point_term_to_add_eV": {"r²SCAN+rVV10": 0.03}}, {"quantity": "reverse barrier", "definition": "The energy of saddle 2 less that of the path's end. It's the largest such rise on the way back from the path's end. Each method takes its own largest such value, among the sound states that it calculated, so in HSE06-D3(BJ), rev-vdW-DF2 and RPBE it's from the path's end to saddle 1.", "eV": {"r²SCAN+rVV10": 0.21, "HSE06-D3(BJ)": 0.31, "rev-vdW-DF2": 0.26, "RPBE": 0.22, "ωB97M-V": 0.25}, "agreement": "The slab's 4 methods with dispersion span 0.10 eV, or 48% of r²SCAN+rVV10's value.", "zero_point_term_to_add_eV": {"r²SCAN+rVV10": 0.0}}, {"quantity": "largest rise", "definition": "Each method's own largest rise from one state to a later one, between the reactants and the products, among the path's states that it calculated. In r²SCAN+rVV10 it's from the adsorbed complex to the products apart.", "eV": {"r²SCAN+rVV10": 1.49, "HSE06-D3(BJ)": 1.41, "rev-vdW-DF2": 1.18, "RPBE": 0.7, "ωB97M-V": 1.46}, "agreement": "The slab's 4 methods with dispersion span 0.31 eV, or 21% of r²SCAN+rVV10's value.", "zero_point_term_to_add_eV": {"r²SCAN+rVV10": -0.03}}, {"quantity": "adsorption energy", "definition": "The energy of the adsorbed complex less that of the reactants apart. It's negative where the gas binds, before it reacts. Only places near the reacting sites were searched.", "eV": {"r²SCAN+rVV10": -0.83, "HSE06-D3(BJ)": -0.84, "rev-vdW-DF2": -0.61, "RPBE": 0.39, "ωB97M-V": -0.85}, "agreement": "The slab's 4 methods with dispersion agree on the sign, and span 0.24 eV, or 29% of r²SCAN+rVV10's value. RPBE, without dispersion, has the opposite sign to r²SCAN+rVV10.", "zero_point_term_to_add_eV": {"r²SCAN+rVV10": 0.03}}, {"quantity": "reaction energy", "definition": "The energy of the products apart less that of the reactants apart. It's negative where the step releases energy. The surface after was relaxed from this path's end, and may not be in its lowest form.", "eV": {"r²SCAN+rVV10": 0.66, "HSE06-D3(BJ)": 0.57, "rev-vdW-DF2": 0.57, "RPBE": 0.7, "ωB97M-V": 0.61}, "agreement": "The slab's 4 methods with dispersion agree on the sign, and span 0.09 eV, or 14% of r²SCAN+rVV10's value. RPBE, without dispersion, has the same sign as r²SCAN+rVV10.", "zero_point_term_to_add_eV": {"r²SCAN+rVV10": 0.01}}, {"quantity": "reaction energy before anything leaves", "definition": "The energy of the path's end less that of the reactants apart.", "eV": {"r²SCAN+rVV10": -0.55, "HSE06-D3(BJ)": -0.61, "rev-vdW-DF2": -0.37, "RPBE": 0.42, "ωB97M-V": -0.54}, "agreement": "The slab's 4 methods with dispersion agree on the sign, and span 0.24 eV, or 44% of r²SCAN+rVV10's value. RPBE, without dispersion, has the opposite sign to r²SCAN+rVV10.", "zero_point_term_to_add_eV": {"r²SCAN+rVV10": 0.03}}, {"quantity": "desorption energy of what leaves", "definition": "The energy of the products apart less that of the path's end. It includes the surface's relaxation afterwards, and no barrier to it was searched for.", "eV": {"r²SCAN+rVV10": 1.21, "HSE06-D3(BJ)": 1.18, "rev-vdW-DF2": 0.95, "RPBE": 0.28, "ωB97M-V": 1.15}, "agreement": "The slab's 4 methods with dispersion agree on the sign, and span 0.26 eV, or 21% of r²SCAN+rVV10's value. RPBE, without dispersion, has the same sign as r²SCAN+rVV10.", "zero_point_term_to_add_eV": {"r²SCAN+rVV10": -0.03}}, {"quantity": "reaction energy once the surface has settled", "definition": "The same equation's energy, with the surface after in the lowest form that a separate search found for the ligand on that atom. It was relaxed by DFT, at a cutoff of 570 eV throughout, and no path to it was calculated. This record's doubts don't cover that form. In that form the metal atom has moved by 2.9 Å, and the value includes that.", "eV": {"r²SCAN+rVV10": 0.54, "rev-vdW-DF2": 0.31, "RPBE": 0.26, "HSE06-D3(BJ)": 0.49, "ωB97M-V": 0.38}, "agreement": "The slab's 4 methods with dispersion agree on the sign, and span 0.23 eV, or 43% of r²SCAN+rVV10's value. RPBE, without dispersion, has the same sign as r²SCAN+rVV10."}, {"quantity": "energy of the deepest bound state that a separate search found", "definition": "From the reactants apart. The potential proposed it, and DFT relaxed it. The way into it wasn't calculated. In it the exchange is done, and the molecule that is to leave is still adsorbed. It has the bonds Al83–F85 1.87, Al84–C105 1.93, F85–Zn104 2.03, F101–Zn104 2.00, F103–Zn104 2.19 and Zn104–C112 1.93 Å.", "eV": {"r²SCAN+rVV10": -1.38, "HSE06-D3(BJ)": -1.43, "rev-vdW-DF2": -1.09, "RPBE": -0.11, "ωB97M-V": -1.39}, "agreement": "The slab's 4 methods with dispersion agree on the sign, and span 0.34 eV, or 25% of r²SCAN+rVV10's value. RPBE, without dispersion, has the same sign as r²SCAN+rVV10."}, {"quantity": "rise from that state", "definition": "The energy of the leaving gas and the surface after the step, less that state's. It is the leaving molecule's desorption (with any later settling of the surface), after the exchange, from the most strongly bound state that a separate search found. It matters only if the molecule reaches that state. The other values count from the path's own states.", "eV": {"r²SCAN+rVV10": 2.04, "HSE06-D3(BJ)": 1.99, "rev-vdW-DF2": 1.66, "RPBE": 0.81, "ωB97M-V": 2.0}, "agreement": "The slab's 4 methods with dispersion span 0.38 eV, or 19% of r²SCAN+rVV10's value."}], "rate_constants": {"about": "log₁₀ of rates in s⁻¹ over one saddle at one site, by harmonic transition-state theory. Each takes its method's energies, and r²SCAN+rVV10's quantum vibrations of the atoms that the zero-point terms cover, with those under 50 cm⁻¹ raised to that. The spread is that of the methods with dispersion. It isn't the whole error, since tunnelling, other paths, anharmonic motion and the other atoms' entropy are left out. None is given where a barrier is too low for the theory, or from a molecule that the method binds by under 3kT. They haven't been checked against measurements, and aren't rates of growth or etching.", "tables": [{"of": "From the gas over saddle 2. It's for a free site and an ideal gas at 1 Torr, and holds while adsorbed molecules mostly desorb again. None is given where they would mostly fill the site. The products lie above this saddle, so the whole step can be far slower. In HSE06-D3(BJ) and RPBE another of the path's rises is larger, so there the step can be slower than this.", "rates": [{"celsius": 150, "log10_per_second": {"r²SCAN+rVV10": 2.9, "HSE06-D3(BJ)": 3.0, "rev-vdW-DF2": 0.4, "RPBE": -7.3, "ωB97M-V": 2.3}, "spread_in_decades": 2.6}, {"celsius": 250, "log10_per_second": {"r²SCAN+rVV10": 2.3, "HSE06-D3(BJ)": 2.4, "rev-vdW-DF2": 0.2, "RPBE": -6.0, "ωB97M-V": 1.8}, "spread_in_decades": 2.2}, {"celsius": 350, "log10_per_second": {"r²SCAN+rVV10": 1.9, "HSE06-D3(BJ)": 2.0, "rev-vdW-DF2": 0.2, "RPBE": -5.0, "ωB97M-V": 1.5}, "spread_in_decades": 1.8}]}, {"of": "From the adsorbed complex over saddle 2. The molecule can desorb instead, so this doesn't rank gases by how readily they react. The products lie above this saddle, so the whole step can be far slower. In HSE06-D3(BJ) another of the path's rises is larger, so there the step can be slower than this.", "rates": [{"celsius": 150, "log10_per_second": {"r²SCAN+rVV10": 6.5, "HSE06-D3(BJ)": 6.4, "rev-vdW-DF2": 6.6, "RPBE": null, "ωB97M-V": 5.6}, "spread_in_decades": 1.0}, {"celsius": 250, "log10_per_second": {"r²SCAN+rVV10": 7.6, "HSE06-D3(BJ)": 7.5, "rev-vdW-DF2": 7.7, "RPBE": null, "ωB97M-V": 6.9}, "spread_in_decades": 0.8}, {"celsius": 350, "log10_per_second": {"r²SCAN+rVV10": 8.4, "HSE06-D3(BJ)": 8.3, "rev-vdW-DF2": 8.4, "RPBE": null, "ωB97M-V": 7.8}, "spread_in_decades": 0.6}]}, {"of": "Backwards from the path's end over saddle 2. The molecule can desorb instead, so this doesn't rank gases by how readily they react. In HSE06-D3(BJ) and RPBE another of the path's rises is larger, so there the step can be slower than this.", "rates": [{"celsius": 150, "log10_per_second": {"r²SCAN+rVV10": 9.3, "HSE06-D3(BJ)": 8.6, "rev-vdW-DF2": 8.9, "RPBE": 10.6, "ωB97M-V": 8.8}, "spread_in_decades": 0.7}, {"celsius": 250, "log10_per_second": {"r²SCAN+rVV10": 9.7, "HSE06-D3(BJ)": 9.2, "rev-vdW-DF2": 9.4, "RPBE": 10.8, "ωB97M-V": 9.4}, "spread_in_decades": 0.5}, {"celsius": 350, "log10_per_second": {"r²SCAN+rVV10": 10.0, "HSE06-D3(BJ)": 9.6, "rev-vdW-DF2": 9.8, "RPBE": 11.0, "ωB97M-V": 9.8}, "spread_in_decades": 0.4}]}]}, "states": {"about": "All of these are r²SCAN+rVV10's, unless a key names another method. An atom's number is its place in the cell, and a bonded neighbour is any atom within about 1.3 times the sum of the covalent radii, which at a saddle can be a mere contact. Energies count from the surface before the step, with any arriving gas far away. An imaginary wavenumber is from DFT's curvature along a direction that the optimiser's model gave, so its size is a lower limit. A slab's gap and edges are those of the whole thin slab at its k-points, surface states and underside included, so they aren't the material's own. Where a molecule has no bound empty level, its LUMO is a state of its box. The dipole is the whole cell's, and is positive where its positive end is on top.", "in_order": [{"state": "the surface before the step", "is": "a minimum", "lengths_Å": {"F101–Al84": 1.64}, "bonded_neighbours_Å": {"Al84": "F101 1.64, F100 1.75, O86 1.78, O87 1.80", "F101": "Al84 1.64"}, "bader_charges_e": {"Al84": 2.6, "F101": -0.87}, "gap_eV": {"r²SCAN+rVV10": 4.63, "HSE06-D3(BJ)": 5.66}, "band_edges_from_the_vacuum_eV": {"r²SCAN+rVV10": {"highest_filled": -8.27, "lowest_empty": -3.63}, "HSE06-D3(BJ)": {"highest_filled": -9.13, "lowest_empty": -3.47}}, "dipole_e_Å": -1.2}, {"state": "the arriving gas", "is": "a molecule of ZnC₄H₁₀", "lengths_Å": {"Zn104–C105": 1.93}, "bonded_neighbours_Å": {"Zn104": "C105 1.93, C112 1.93", "C105": "H107 1.10, H108 1.10, C106 1.53, Zn104 1.93"}, "bader_charges_e": {"Zn104": 0.78, "C105": -0.31}, "homo_lumo_gap_eV": {"r²SCAN+rVV10": 5.2, "HSE06-D3(BJ)": 5.56}}, {"state": "the adsorbed complex", "is": "a minimum off the path, the lowest that was found with the gas whole, which may lie at another site", "energy_eV": -0.83, "lengths_Å": {"Zn104–C105": 1.94, "H118–Al89": 2.29, "C113–Al89": 2.87}, "bonded_neighbours_Å": {"Al89": "O90 1.82, O78 1.85, O81 1.85, O56 1.94, F71 1.82", "Zn104": "C105 1.94, C112 1.95", "C105": "H108 1.10, H107 1.10, C106 1.53, Zn104 1.94", "C113": "H117 1.09, H116 1.09, H118 1.11, C112 1.53", "H118": "C113 1.11"}, "bader_charges_e": {"Al89": 2.6, "Zn104": 0.86, "C105": -0.29, "C113": 0.02, "H118": -0.11, "sum over the atoms from the gas": 0.04}, "gap_eV": {"r²SCAN+rVV10": 2.55, "HSE06-D3(BJ)": 3.22}, "dipole_e_Å": -1.01}, {"state": "the path's start", "is": "a minimum", "energy_eV": -0.49, "lengths_Å": {"C105–Al84": 3.46, "Zn104–F101": 2.63, "Zn104–C105": 1.94, "F101–Al84": 1.65}}, {"state": "saddle 1", "is": "a saddle", "energy_eV": -0.35, "lengths_Å": {"C105–Al84": 2.49, "Zn104–F101": 2.31, "Zn104–C105": 1.99, "F101–Al84": 1.69}, "angles_deg": {"Zn104–C105–Al84": 77, "F101–Al84–C105": 83, "C105–Zn104–F101": 82, "Al84–F101–Zn104": 88}, "imaginary_wavenumber_per_cm": 28, "bonded_neighbours_Å": {"Al84": "F101 1.69, F100 1.83, O86 1.80, O87 1.81, C105 2.49", "F101": "Al84 1.69, Zn104 2.31", "Zn104": "C112 1.92, C105 1.99, F101 2.31", "C105": "H107 1.10, H108 1.10, C106 1.53, Zn104 1.99, Al84 2.49"}, "bader_charges_e": {"Al84": 2.59, "F101": -0.88, "Zn104": 0.88, "C105": -0.44}, "gap_eV": {"r²SCAN+rVV10": 3.11, "HSE06-D3(BJ)": 3.8}, "dipole_e_Å": -0.78}, {"state": "intermediate 1", "is": "a minimum", "energy_eV": -0.5, "lengths_Å": {"C105–Al84": 2.2, "Zn104–F101": 2.51, "Zn104–C105": 2.04, "F101–Al84": 1.71}, "other_bonds_since_the_reactants": "Al75–F100 formed, and Al63–F100 parted"}, {"state": "saddle 2", "is": "a saddle", "energy_eV": -0.34, "lengths_Å": {"C105–Al84": 2.01, "Zn104–F101": 1.92, "Zn104–C105": 2.57, "F101–Al84": 1.84}, "angles_deg": {"Zn104–C105–Al84": 70, "F101–Al84–C105": 90, "C105–Zn104–F101": 73, "Al84–F101–Zn104": 91}, "imaginary_wavenumber_per_cm": 41, "bonded_neighbours_Å": {"Al84": "O86 1.83, O87 1.84, F101 1.84, F100 1.89, C105 2.01", "F101": "Al84 1.84, Zn104 1.92", "Zn104": "F101 1.92, C112 1.92", "C105": "H108 1.11, H107 1.11, C106 1.53, Al84 2.01"}, "bader_charges_e": {"Al84": 2.56, "F101": -0.83, "Zn104": 1.0, "C105": -0.67}, "gap_eV": {"r²SCAN+rVV10": 3.72, "HSE06-D3(BJ)": 4.5}, "dipole_e_Å": -0.68, "other_bonds_since_the_reactants": "Al75–F100 formed, and Al63–F100 parted"}, {"state": "the path's end", "is": "a minimum", "energy_eV": -0.55, "lengths_Å": {"C105–Al84": 1.95, "Zn104–F101": 1.88, "Zn104–C105": 4.0, "F101–Al84": 1.85}, "bonded_neighbours_Å": {"Al84": "F101 1.85, F100 1.99, O86 1.85, O87 1.86, C105 1.95", "F101": "Al84 1.85, Zn104 1.88", "Zn104": "F101 1.88, F100 2.13, C112 1.91", "C105": "H108 1.10, H107 1.10, C106 1.53, Al84 1.95"}, "bader_charges_e": {"Al84": 2.54, "F101": -0.83, "Zn104": 1.04, "C105": -0.66}, "gap_eV": {"r²SCAN+rVV10": 3.16, "HSE06-D3(BJ)": 4.0}, "dipole_e_Å": -0.91, "other_bonds_since_the_reactants": "Al75–F100 and F100–Zn104 formed, and Al63–F100 parted"}, {"state": "the surface after the step", "is": "a minimum", "lengths_Å": {"C105–Al84": 1.93}, "bonded_neighbours_Å": {"Al84": "F100 1.78, O86 1.80, O87 1.83, C105 1.93", "C105": "H107 1.10, H108 1.10, C106 1.54, Al84 1.93"}, "bader_charges_e": {"Al84": 2.51, "C105": -0.71}, "gap_eV": {"r²SCAN+rVV10": 3.74, "HSE06-D3(BJ)": 4.59}, "band_edges_from_the_vacuum_eV": {"r²SCAN+rVV10": {"highest_filled": -6.94, "lowest_empty": -3.2}, "HSE06-D3(BJ)": {"highest_filled": -7.61, "lowest_empty": -3.02}}, "dipole_e_Å": -0.94}, {"state": "the leaving gas", "is": "a molecule of ZnC₂H₅F", "lengths_Å": {"Zn104–F101": 1.74}, "bonded_neighbours_Å": {"F101": "Zn104 1.74", "Zn104": "F101 1.74, C112 1.90"}, "bader_charges_e": {"F101": -0.73, "Zn104": 0.99}, "homo_lumo_gap_eV": {"r²SCAN+rVV10": 6.21, "HSE06-D3(BJ)": 6.72}}]}, "structures": {"about": "Positions in Å of the reacting groups and the atoms that hold them, with the vacuum along +z. The minima and saddles are r²SCAN+rVV10's. The slab is periodic in its plane, so two bonded atoms may be printed a cell apart.", "the path's start": "Al84 7.90 0.14 15.73; O86 7.71 1.90 15.75; O87 6.61 -0.64 14.77; F100 9.46 0.28 14.95; F101 8.17 -0.67 17.15; Zn104 7.06 0.85 18.99; C105 5.39 0.85 17.99; C106 4.76 2.22 17.75; H107 4.69 0.24 18.58; H108 5.47 0.30 17.05; H109 5.38 2.86 17.12; H110 4.61 2.77 18.69; H111 3.77 2.15 17.27; C112 8.61 0.97 20.13; C113 8.91 2.37 20.68; H114 9.46 0.60 19.56; H115 8.48 0.26 20.96; H116 8.08 2.76 21.27; H117 9.10 3.08 19.87; H118 9.79 2.37 21.32", "saddle 1": "Al84 7.84 0.11 15.86; O86 7.65 1.89 15.66; O87 6.60 -0.65 14.77; F100 9.44 0.37 14.99; F101 8.48 -1.17 16.77; Zn104 8.27 0.17 18.65; C105 6.46 0.50 17.90; C106 5.87 1.86 18.26; H107 6.00 -0.28 18.52; H108 6.03 0.19 16.92; H109 6.34 2.67 17.70; H110 6.02 2.08 19.32; H111 4.79 1.91 18.08; C112 9.76 -0.12 19.83; C113 10.24 1.11 20.61; H114 10.57 -0.50 19.20; H115 9.51 -0.93 20.53; H116 9.47 1.49 21.28; H117 10.51 1.93 19.93; H118 11.12 0.89 21.22", "saddle 2": "Al84 7.53 0.09 16.17; O86 7.50 1.84 15.60; O87 6.51 -0.64 14.83; F100 9.37 0.53 16.16; F101 8.19 -1.57 16.61; Zn104 9.07 -0.86 18.15; C105 6.77 0.30 18.02; C106 6.58 1.71 18.58; H107 7.10 -0.36 18.85; H108 5.79 -0.16 17.80; H109 6.07 2.35 17.85; H110 7.54 2.19 18.79; H111 5.98 1.72 19.49; C112 10.27 -0.66 19.63; C113 10.02 0.65 20.39; H114 11.29 -0.68 19.22; H115 10.17 -1.53 20.28; H116 9.01 0.68 20.81; H117 10.13 1.52 19.74; H118 10.72 0.75 21.22", "the path's end": "Al84 7.38 0.13 16.27; O86 7.52 1.86 15.62; O87 6.50 -0.64 14.82; F100 9.34 0.49 16.19; F101 8.11 -1.51 16.70; Zn104 9.92 -1.29 17.20; C105 6.35 0.37 17.92; C106 5.56 1.68 18.05; H107 7.01 0.25 18.78; H108 5.66 -0.49 17.99; H109 4.87 1.82 17.22; H110 6.23 2.54 18.05; H111 4.97 1.73 18.97; C112 11.61 -1.36 18.08; C113 11.80 -0.18 19.04; H114 12.38 -1.34 17.30; H115 11.71 -2.32 18.60; H116 11.09 -0.20 19.86; H117 11.67 0.78 18.53; H118 12.80 -0.20 19.47", "the deeper bound state": "Al83 5.53 0.45 13.89; Al84 7.23 0.11 16.24; F85 4.02 0.29 14.98; O86 7.69 1.74 15.66; O87 6.51 -0.75 14.78; F101 5.71 0.38 17.07; F103 3.66 -1.98 16.00; Zn104 3.75 -0.03 16.97; C105 8.42 -0.97 17.32; C106 7.69 -2.06 18.13; H107 8.99 -0.32 18.00; H108 9.18 -1.42 16.67; H109 7.08 -2.70 17.48; H110 7.01 -1.62 18.86; H111 8.38 -2.71 18.67; C112 2.30 0.15 18.22; C113 1.58 -1.18 18.45; H114 1.60 0.90 17.85; H115 2.71 0.54 19.15; H116 1.11 -1.56 17.54; H117 0.78 -1.07 19.19; H118 2.25 -1.96 18.82"}, "run_times": ["search for a molecule's low forms with the learned potential OrbMol-v2, 2 runs (9 to 15 atoms): 17 to 43 s each on 8 vCPUs (AMD EPYC, Intel Xeon).", "search for the step's paths with the learned potential PET-MAD and D3(BJ) (118 atoms): 8,207 s on 16 vCPUs (AMD EPYC).", "r²SCAN+rVV10 relaxation, with the learned potential PET-MAD choosing the steps, 13 runs (103 to 118 atoms): 49 to 194 s each on 16 vCPUs (AMD EPYC, AMD EPYC 9755, Intel Xeon).", "r²SCAN+rVV10 single point, with a search for lower electronic states, 18 runs (103 to 118 atoms): 56 to 471 s each on 16 vCPUs (AMD EPYC, AMD EPYC 9755, Intel Xeon).", "r²SCAN+rVV10 relaxation of a molecule in the DFT code, with the learned potential PET-MAD choosing the steps, 3 runs (9 to 15 atoms): 20 to 116 s each on 8 vCPUs (AMD EPYC, Intel Xeon).", "r²SCAN+rVV10 single point of a molecule in the DFT code, with a search for lower electronic states, 5 runs (9 to 15 atoms): 27 to 74 s each on 8 vCPUs (AMD EPYC, Intel Xeon).", "r²SCAN+rVV10 search for saddles and their ends in the DFT code, with the learned potential PET-MAD choosing the steps (118 atoms): 3,684 s on 16 vCPUs (Intel Xeon).", "rev-vdW-DF2 single point of a molecule in the DFT code, with a search for lower electronic states, 4 runs (9 to 15 atoms): 27 to 110 s each on 8 vCPUs (AMD EPYC, Intel Xeon).", "RPBE single point of a molecule in the DFT code, with a search for lower electronic states, 4 runs (9 to 15 atoms): 18 to 46 s each on 8 vCPUs (AMD EPYC, Intel Xeon).", "HSE06-D3(BJ) single point of a molecule in the DFT code, with a search for lower electronic states, 2 runs (9 to 15 atoms): 109 to 147 s each on 8 vCPUs (Intel Xeon).", "ωB97M-V single point of a molecule in the DFT code, with a search for lower electronic states, 2 runs (9 to 15 atoms): 181 to 236 s each on 8 vCPUs (Intel Xeon).", "rev-vdW-DF2 single point, with a search for lower electronic states, 3 runs (103 to 118 atoms): 44 to 76 s each on 16 vCPUs (AMD EPYC, AMD EPYC 9755).", "RPBE single point, with a search for lower electronic states, 3 runs (103 to 118 atoms): 21 to 53 s each on 16 vCPUs (AMD EPYC, AMD EPYC 9755).", "HSE06-D3(BJ) single point, with a search for lower electronic states (103 atoms): 14 s on one H200.", "ωB97M-V single point, with a search for lower electronic states (103 atoms): 22 s on one H200.", "rev-vdW-DF2 single points on 5 structures in the DFT code, with a search for lower electronic states (118 atoms): 494 s on 16 vCPUs (Intel Xeon).", "RPBE single points on 5 structures in the DFT code, with a search for lower electronic states (118 atoms): 164 s on 16 vCPUs (Intel Xeon).", "HSE06-D3(BJ) single points on 5 structures in the DFT code, with a search for lower electronic states (118 atoms): 74 s on one H100.", "ωB97M-V single points on 5 structures in the DFT code, with a search for lower electronic states (118 atoms): 169 s on one H100.", "r²SCAN+rVV10 force constants by finite differences in the DFT code, 6 runs (103 to 118 atoms): 202 to 1,274 s each on 16 vCPUs (AMD EPYC, Intel Xeon).", "r²SCAN+rVV10 force constants by finite differences in the DFT code, 2 runs (9 to 15 atoms): 429 to 1,008 s each on 8 vCPUs (Intel Xeon).", "search for bound states with the learned potential PET-MAD and D3(BJ) (118 atoms): 324 s on 16 vCPUs (Intel Xeon).", "HSE06-D3(BJ) single point, with a search for lower electronic states, 2 runs (109 to 118 atoms): 13 to 26 s each on one H100.", "ωB97M-V single point, with a search for lower electronic states, 2 runs (109 to 118 atoms): 25 to 28 s each on one H100.", "search for low forms with the learned potential PET-MAD and D3(BJ), 3 runs (99 to 109 atoms): 1,219 to 3,802 s each on 16 vCPUs (AMD EPYC, Intel Xeon).", "search for low forms with the learned potential PET-MAD and D3(BJ) (103 atoms): 2,153 s on 32 vCPUs (Intel Xeon).", "r²SCAN+rVV10 relaxation of a molecule in the DFT code, with the learned potential OrbMol-v2 choosing the steps, 2 runs (9 to 15 atoms): 21 s each on 16 vCPUs (AMD EPYC).", "HSE06-D3(BJ) single point of a molecule in the DFT code, with a search for lower electronic states, 2 runs (9 to 15 atoms): 10 to 13 s each on one H200.", "ωB97M-V single point of a molecule in the DFT code, with a search for lower electronic states, 2 runs (9 to 15 atoms): 15 to 20 s each on one H200."]}